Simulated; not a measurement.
{"formula": "HfNb4S8", "space_group": "P6_3/mmc", "property": "electric field gradients and quadrupole couplings", "method": {"name": "r²SCAN", "program": "dft", "known_error": "In our tests on 74 crystals, 83 quadrupole couplings of various elements lay typically 10% from the measured ones, and within 25% four times in five, though small ones can be far off."}, "notes": ["The gradients are for atoms at rest. Vzz is the tensor's principal value of largest size. A coupling is the size of eQVzz/h, for the isotope's tabulated quadrupole moment Q (Stone, IAEA, INDC(NDS)-0833, 2021). A site's number counts its element's sites in the structure's order.", "Spin–orbit coupling is left out, which can move the gradients at and beside Hf. In our tests it moved some heavy elements' by next to nothing, and Bi's in Bi₂Se₃ by over half."], "caution": "The crystal's structure or ground state is in some doubt; see the notes after the results.", "values": {"sites": {"Hf": {"Vzz_1e21_V_per_m2": -22.3, "asymmetry": 0.0, "isotope": "177Hf", "quadrupole_coupling_size_MHz": 1814, "highest_NQR_line_MHz": 389}, "Nb1": {"Vzz_1e21_V_per_m2": -4.68, "asymmetry": 0.0, "Vzz_axis": "along c", "isotope": "93Nb", "quadrupole_coupling_size_MHz": 36.2, "highest_NQR_line_MHz": 6.03}, "Nb2": {"Vzz_1e21_V_per_m2": -3.36, "asymmetry": 0.75, "Vzz_axis": "along c", "isotope": "93Nb", "quadrupole_coupling_size_MHz": 26.0, "highest_NQR_line_MHz": 4.13}, "S1": {"Vzz_1e21_V_per_m2": -4.06, "asymmetry": 0.0, "isotope": "33S", "quadrupole_coupling_size_MHz": 6.82, "highest_NQR_line_MHz": 3.41}, "S2": {"Vzz_1e21_V_per_m2": 1.43, "asymmetry": 0.23, "isotope": "33S", "quadrupole_coupling_size_MHz": 2.4, "highest_NQR_line_MHz": 1.21}}}, "structure": {"cell": {"a": 6.699, "c": 12.752}, "sites": [["Hf", "2a", 0, 0, 0], ["Nb", "2b", 0, 0, 0.25], ["Nb", "6h", 0.4941, 0.9882, 0.25], ["S", "4f", "1/3", "2/3", 0.125], ["S", "12k", 0.1681, 0.3362, 0.6264]], "relaxed_in": "r²SCAN", "starting_structure": "a guess, made by putting other elements into another crystal's structure, and relaxing or resizing it with learned potentials"}, "ground_state": {"method": "r²SCAN", "program": "dft", "energy_above_hull_meV_per_atom": 0, "magnetic_order": "none"}, "notes_on_the_results": {"notes": ["By Löwdin's projections, Nb1's d orbitals hold 4.20 electrons, and dxy + dx²−y² − (dxz + dyz)/2 − dz² is 0.00, with z along the axis of Vzz; Nb2's d orbitals hold 4.20 electrons, and dxy + dx²−y² − (dxz + dyz)/2 − dz² is +0.03, with z along the axis of Vzz. These counts move charge from anions to cations, so they compare only between sites with like neighbours, and to about 0.03 electron. A positive imbalance makes Vzz more positive, but uneven p orbitals, which aren't counted, often outweigh it.", "The remaining notes are on the crystal's structure and ground state.", "In r²SCAN, a gap as narrow as this crystal's is often half the real one, or less."]}, "run_times": {"this_property": ["r²SCAN single point with electric field gradients, 2 runs (26 atoms): 8 s (144 k-points) and 13 s (256 k-points) on 16 vCPUs (AMD EPYC).", "r²SCAN single point (26 atoms, 256 k-points): 14 s on 16 vCPUs (AMD EPYC).", "Together these used 9.3 vCPU-minutes."]}}